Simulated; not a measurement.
{"formula": "La3Sn2Ge2", "space_group": "Immm", "property": "electric field gradients and quadrupole couplings", "method": {"name": "r²SCAN", "program": "dft", "known_error": "In our tests on 74 crystals, 83 quadrupole couplings of various elements lay typically 10% from the measured ones, and within 25% four times in five, though small ones can be far off."}, "notes": ["The gradients are for atoms at rest. Vzz is the tensor's principal value of largest size. A coupling is the size of eQVzz/h, for the isotope's tabulated quadrupole moment Q (Stone, IAEA, INDC(NDS)-0833, 2021). A site's number counts its element's sites in the structure's order.", "Spin–orbit coupling is left out, which can move the gradients at and beside Sn. In our tests it moved some heavy elements' by next to nothing, and Bi's in Bi₂Se₃ by over half."], "caution": "Some of these results are doubtful; see the notes after them.", "values": {"sites": {"La1": {"Vzz_1e21_V_per_m2": -1.06, "asymmetry": 0.13, "Vzz_axis": "along a", "isotope": "139La", "quadrupole_coupling_size_MHz": 5.3, "highest_NQR_line_MHz": 1.13}, "La2": {"Vzz_1e21_V_per_m2": 4.21, "asymmetry": 0.31, "Vzz_axis": "along c (towards a neighbouring Sn)", "isotope": "139La", "quadrupole_coupling_size_MHz": 21.0, "highest_NQR_line_MHz": 4.45}, "Sn": {"Vzz_1e21_V_per_m2": -18.8, "asymmetry": 0.32}, "Ge": {"Vzz_1e21_V_per_m2": -11.2, "asymmetry": 0.05, "isotope": "73Ge", "quadrupole_coupling_size_MHz": 53.0, "highest_NQR_line_MHz": 8.83}}}, "structure": {"cell": {"a": 4.414, "b": 4.676, "c": 19.414}, "sites": [["La", "2a", 0, 0, 0], ["La", "4j", 0.5, 0, 0.1769], ["Sn", "4j", 0.5, 0, 0.3482], ["Ge", "4i", 0, 0, 0.4369]], "relaxed_in": "r²SCAN", "starting_structure": "a calculated one from the Alexandria database"}, "ground_state": {"method": "r²SCAN", "program": "dft", "energy_above_hull_meV_per_atom": 78, "magnetic_order": "none"}, "notes_on_the_results": {"notes": ["At Sn and Ge, a coarser mesh of k-points may change the gradient by up to a quarter, or by 0.04 × 10²¹ V/m² where it is small."]}, "run_times": {"this_property": ["r²SCAN single point with electric field gradients, 2 runs (7 atoms): 19 s (1,125 k-points) and 46 s (2,160 k-points) on 16 vCPUs (Intel Xeon)."]}}